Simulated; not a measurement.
{"formula": "Pt5Cu2", "space_group": "C2/c", "property": "orbital make-up of the electronic states", "method": {"name": "r²SCAN, with Löwdin's projections of the states", "program": "our DFT code", "known_error": "In our tests on 61 crystals, our DFT code and VASP agreed within 0.05 eV on a centre and 1 point on a share nine times in ten, but another choice of orbitals often changes a share by 10 to 60% of itself, and typically moves a centre by 0.1 eV, or by 0.3 for an early metal's d and 0.7 for a metal's p."}, "notes": ["Our DFT code projects the states on free atoms' orbitals, made orthogonal by Löwdin's method, and our own script averages over energy, so counts and shares are approximate.", "A shell's centre is the mean energy of the middle 80% of its filled states, over all its element's atoms, and its marks are the means around their 10% and 90% points. Its count includes its share of the bonds, so a formally empty shell has one too.", "Energies are from the Fermi level, and states are counted down to −12 eV. A shell may have gaps between its marks, so its centre is a mean and needn't be a level. Weight in a distant band can pull a mark far out, and the centre too.", "Densities of states are of both spins, and are converged to about 5%, except beside narrow peaks and in dips. Those at the Fermi level are averaged over about 0.1 eV, so beside a steep edge they take in its tail.", "The rest of the states lies in shells that aren't named, such as most elements' outer s, or in no orbital, as between the atoms. Most metals' empty p shells aren't projected on, so their neighbours' counts and shares take in part of that weight.", "These states are calculated without spin–orbit coupling, which would split Pt 5d."], "values": {"filled_shells": {"Pt 5d": {"electrons_per_atom": 9.0, "centre_eV": -3.32, "lower_mark_eV": -5.9, "upper_mark_eV": -0.6}, "Cu 3d": {"electrons_per_atom": 9.7, "centre_eV": -2.23, "lower_mark_eV": -4.0, "upper_mark_eV": -0.9}}, "states_at_the_fermi_level_per_eV_per_atom": 0.91, "mean_states_per_eV_per_atom_in_ranges_from_the_fermi_level": {"−1.5 to 0 eV": 1.54, "−0.3 to 0 eV": 1.18, "0 to 0.3 eV": 0.88, "0 to 1.5 eV": 0.43}, "shares_at_the_fermi_level_percent": {"Pt 5d": 81, "Cu 3d": 10, "the rest": 9}, "states_at_the_fermi_level_per_eV_per_atom_of_its_element": {"Pt 5d": 1.03, "Cu 3d": 0.32}}, "structure": {"cell": {"a": 12.272, "b": 4.669, "c": 7.033, "beta": 91.99}, "sites": [["Pt", "4e", 0, 0.1654, 0.25], ["Pt", "8f", 0.1372, 0.1694, 0.9645], ["Pt", "8f", 0.2131, 0.3344, 0.3194], ["Cu", "8f", 0.0688, 0.3358, 0.6073]], "relaxed_in": "r²SCAN", "starting_structure": "a calculated one from the Alexandria database"}, "ground_state": {"method": "r²SCAN", "program": "our DFT code", "energy_above_hull_meV_per_atom": 78, "magnetic_order": "none"}, "notes_on_the_results": {"notes": ["Within 1.5 eV of the Fermi level the density of states, per eV and atom and averaged over about 0.1 eV, is highest (1.74) at −0.55 eV. Within 1.5 eV of the Fermi level it is lowest (0.28) at +0.95 eV."]}, "run_times": {"this_property": ["Our DFT code, r²SCAN single point with density of states (14 atoms, 320 k-points, 2,250-point k-mesh for the density of states): 2.7 min on 16 vCPUs (Intel Xeon)."]}}